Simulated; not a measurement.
{"formula": "La5Ru2Pd", "space_group": "I4/mcm", "property": "relaxed structure and formation energy", "method": {"name": "r²SCAN", "program": "dft", "known_error": "On alloys and other crystals with few anions or none in our tests, it missed measured formation enthalpies by 0.05 eV per atom and volumes by 1.5% on average. Its competing phases and elements may have used any of our builds. Put on one zero, their energies agreed within 0.13 meV per atom in nine of ten, but about one magnetic run in fifty ended in another state."}, "notes": ["A learned potential took the relaxation's first steps, and DFT finished it. No distortion of lower symmetry was looked for, except any that an order of spins or orbitals brings, so the crystal may be unstable against one.", "The hull is built from a list of measured and predicted phases of these elements, in the same method. Most of those were relaxed by a learned potential and then loosely by DFT, which in a few left the potential's cell as it was.", "In our tests the cohesive energies of 22 transition metals missed by 0.4 eV per atom on average, and a compound carries its elements' errors in proportion.", "The states at the Fermi level are averaged over about 0.1 eV.", "A label such as La1 counts that element's sites, in the structure's order.", "The formation energy is relative to double hcp La, hcp Ru and fcc Pd (ferromagnetic in r²SCAN, unlike the real metal; the moments lower that metal by about 10 meV per Pd atom).", "Our list of phases has no other structure of this formula, so none was compared."], "caution": "Some of these results are doubtful; see the notes after them.", "structure": {"cell": {"a": 7.859, "c": 13.977}, "sites": [["La", "4c", 0, 0, 0], ["La", "16l", 0.1674, 0.6674, 0.1345], ["Ru", "8h", 0.3588, 0.8588, 0], ["Pd", "4a", 0, 0, 0.25]], "relaxed_in": "r²SCAN", "before_relaxation": {"source": "a calculated one from the Alexandria database", "space_group": "I4/mcm", "cell": {"a": 7.874, "c": 14.002}, "sites": [["La", "4c", 0, 0, 0], ["La", "16l", 0.1665, 0.6665, 0.1354], ["Ru", "8h", 0.3607, 0.8607, 0], ["Pd", "4a", 0, 0, 0.25]]}}, "values": {"formation_energy_eV_per_atom": -0.407, "energy_above_hull_meV_per_atom": 44, "cohesive_energy_eV_per_atom": 4.95, "band_gap_eV": 0.0, "states_at_fermi_level_per_eV_per_atom": 0.68, "unenhanced_sommerfeld_coefficient_mJ_per_K2_per_mol_of_atoms": 1.61, "density_g_per_cm3": 7.72, "volume_Å3_per_atom": 26.98, "magnetic_order": "none", "dimensions_of_bonding": 3, "is_polar": false, "nearest_neighbours_Å": {"La–Ru": 2.84, "La–Pd": 3.34}, "neighbours": {"La1": "4 Ru at 3.03 Å, 8 La at 3.48 Å and 2 Pd at 3.49 Å", "La2": "3 Ru (1 at 2.84 and 2 at 3.08 Å), 2 Pd at 3.34 Å and 5 La at 3.48 to 3.76 Å", "Ru": "8 La (2 at 2.84, 2 at 3.03 and 4 at 3.08 Å) and 1 Ru at 3.14 Å", "Pd": "10 La (8 at 3.34 and 2 at 3.49 Å)"}, "lowest_mixture_of_other_formulas": [{"formula": "La2Ru", "space_group": "Pnma", "share_of_atoms": 0.75, "formation_energy_eV_per_atom": -0.319, "structure_is_from": "OQMD"}, {"formula": "LaPd", "space_group": "Cmcm", "share_of_atoms": 0.25, "formation_energy_eV_per_atom": -0.844, "structure_is_from": "the Materials Project"}], "energy_above_that_mixture_meV_per_atom": 44}, "notes_on_the_results": {"notes": ["In a separate calculation of its elastic constants at 0 K, a strain lowered the structure's energy, so it came out mechanically unstable. These values are for it undistorted.", "The relaxed crystal is itself among the listed phases, one from Alexandria.", "No lower state came from starting with parallel spins."]}, "run_times": {"relaxation_and_ground_state": ["The learned potential PET-MAD, first guess at the structure, which DFT may not use (16 atoms): 16 s on 4 vCPUs (AMD EPYC).", "r²SCAN single point, 5 runs (16 atoms): from 16 s (75 k-points, light settings) to 35 s (200 k-points) on 4 vCPUs (AMD EPYC), summing to 2.2 min.", "r²SCAN relaxation (16 atoms, 5×5×5 k-mesh, 6 steps): 19 s on 16 vCPUs (AMD EPYC).", "r²SCAN single point with band energies (16 atoms, 5×5×5 k-mesh, bands at 70 k-points): 22 s on 16 vCPUs (AMD EPYC).", "Together these used 21 vCPU-minutes."]}}